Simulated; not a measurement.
{"formula": "Pd8Al21", "space_group": "I4_1/a", "property": "surface energy and work function", "of": {"face": "(1 1 0)", "terminations": ["Al (out of 3 Al), with Al at 0.86 Å, PdAl at 1.18 Å and 3 Al at 1.51 Å beneath it as cut", "Al, with Pd at 0.84 Å, Al at 1.11 Å, 2 Al (out of 3 Al) at 1.30 Å and Pd at 1.51 Å beneath it as cut"]}, "method": {"name": "r²SCAN on a slab", "program": "dft", "known_error": "In our r²SCAN tests, work functions were 0.2 eV too low on average and up to 0.7 (37 faces of 16 crystals), and five elements' mean surface energies within 21% of measurement; compounds' are untested."}, "notes": ["The surface stress is rough: in our test on one face of a metal, it went from 0.8 to 1.9 N/m with the mesh and the thickness.", "The cut isn't flat, but goes round some atoms.", "The cut breaks 32.6 Al–Al (2.67 to 3.25 Å) and 21.4 Pd–Al (2.54 to 3.07 Å) bonds per nm², for the two new faces together.", "The slab's two sides differ, so its energy and stress are their means, and any pair of numbers is in the order of the terminations.", "The slab is bare and stoichiometric. A learned potential (PET-OMat) chose its cut and starting positions, from which r²SCAN relaxed it, with its middle held. A reconstruction may have been missed, and no other thickness was tried."], "values": {"mean_surface_energy_J_per_m2": 1.39, "work_function_eV": [4.39, 4.26], "mean_tensile_surface_stress_averaged_over_directions_N_per_m": 1.3, "outer_atoms_move_out_from_slab_middle_A": [{"Al": -0.34}, {"Al": -0.31}]}, "structure": {"origin_choice": 2, "cell": {"a": 12.979, "c": 10.684}, "sites": [["Pd", "16f", 0.0933, 0.1195, 0.9694], ["Pd", "16f", 0.0999, 0.4635, 0.6688], ["Al", "4a", 0, 0.25, 0.125], ["Al", "16f", 0.0088, 0.4679, 0.145], ["Al", "16f", 0.054, 0.1608, 0.7249], ["Al", "16f", 0.0711, 0.1565, 0.3524], ["Al", "16f", 0.0865, 0.498, 0.4267], ["Al", "16f", 0.2105, 0.032, 0.1493]], "relaxed_in": "r²SCAN", "starting_structure": "a calculated one from the Materials Project", "slab": {"atoms": 116, "thickness_A": 18.4, "surface_cell": {"a": 10.62, "b": 10.62, "gamma": 119.6}}}, "ground_state": {"method": "r²SCAN", "program": "dft", "energy_above_hull_meV_per_atom": 0, "magnetic_order": "none"}, "notes_on_the_results": {"notes": ["Another cut of this face gives 1.42 J/m², as the mean of its two sides."]}, "run_times": {"this_property": ["The learned potential PET-OMat, first guess at the structure, which DFT may not use (58 atoms): 13 s on 4 vCPUs (Intel Xeon).", "The learned potential PET-OMat, screening and relaxations of candidate slabs, 8 runs: from 7 s (at most 112 atoms) to 13 min (at most 200 atoms, 12 faces) on 16 vCPUs, summing to 19 min.", "r²SCAN relaxation in a fixed cell, 7 runs (116 atoms, cell with vacuum): from 2.2 min (16 k-points, 5 steps) to 4.0 min (16 k-points, 6 steps) on 16 vCPUs (AMD EPYC), summing to 21 min.", "r²SCAN single point, 10 runs: from 1.9 min (58 atoms, 288 k-points) to 4.9 min (116 atoms, 36 k-points, cell with vacuum) on 16 vCPUs (AMD EPYC), summing to 32 min.", "Together these used 19 vCPU-hours.", "These runs were for 7 cuts of its faces together."]}}